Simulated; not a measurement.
{"formula": "Cu3VS4", "space_group": "P-43m", "property": "relaxed structure and ground state", "method": {"name": "revPBE+D3", "program": "dft", "in_general": "The crystal is relaxed with density functional theory in a plane-wave PAW code, using revPBE+D3, with spin. That is revPBE, a GGA functional, with the D3(BJ) correction for dispersion forces. DFT starts from a learned potential's guess (PET-MAD or PET-OMat) where that lies near the starting structure, and from the starting structure too where the guess goes far. A few collinear magnetic orders are tried wherever a moment survives, and the relaxation keeps the starting symmetry unless such an order lowers it. All this is at 0 K, for perfectly ordered crystals, without zero-point energy, spin–orbit coupling or a Hubbard U."}, "values": {"volume_Å3_per_atom": 18.07, "density_g_per_cm3": 4.25, "formation_energy_eV_per_atom": -0.47, "band_gap_eV": 1.09, "least_direct_gap_eV": 1.44, "magnetic_order": "none"}, "structure": {"cell": {"a": 5.249}, "sites": [["Cu", "3c", 0, 0.5, 0.5], ["V", "1b", 0.5, 0.5, 0.5], ["S", "4e", 0.2548, 0.2548, 0.2548]], "relaxed_in": "revPBE+D3", "starting_structure": "a measured one from the Crystallography Open Database", "before_relaxation": {"space_group": "P-43m", "cell": {"a": 5.391}, "sites": [["Cu", "3c", 0, 0.5, 0.5], ["V", "1b", 0.5, 0.5, 0.5], ["S", "4e", 0.2628, 0.2628, 0.2628]]}}, "measured": ["Measured at an unlisted temperature: a = 5.391 Å (Trojer, American Mineralogist 51, 890, 1966; COD 9000142). The relaxed volume is 7.7% smaller. In the measured cell, the relaxed fractional coordinates put every atom within 0.08 Å of its measured place."], "notes_on_the_results": {"notes": ["Relaxed Cu₃VS₄: space group P-43m, 8 atoms in the primitive cell, 18.07 Å³ per atom, 4.25 g/cm³", "Neighbours: Cu has 4 S at 2.26 Å and 2 V at 2.62 Å [CuS₄ tetrahedron]. V has 4 S at 2.23 Å and 6 Cu at 2.62 Å [VS₄ tetrahedron]. S has 1 V at 2.23 Å and 3 Cu at 2.26 Å. The shortest Cu–Cu distance is 3.71 Å.", "Formation energy: −0.470 eV per atom, from fcc Cu (space group Fm-3m), bcc V (space group Im-3m) and orthorhombic S₈ (space group Fddd).", "Magnetism: no moments survive from a start with parallel spins.", "Band gap (revPBE+D3): 1.09 eV, indirect, from R to X. The least direct gap is 1.44 eV, at a point near k = (0.5, 0.5, 0.21). Here k is in the reciprocal axes of the conventional cell."]}, "run_times": {"this_calculation": ["revPBE+D3 single point, 2 runs (8 atoms): 2 s (256 k-points) and 4 s (54 k-points, spin-polarised) on 4 vCPUs (AMD EPYC).", "revPBE+D3 relaxation (8 atoms, 54 k-points, 5 steps): 7 s on 4 vCPUs (AMD EPYC).", "revPBE+D3 single point with band energies, 3 runs (8 atoms, 54 k-points): from 2 s (bands at 7 k-points) to 7 s (bands at 27 k-points) on 4 vCPUs, summing to 14 s.", "s-dftd3, D3 dispersion energies at several volumes (8 atoms): 1 s on 4 vCPUs (AMD EPYC).", "Together these used 1.9 vCPU-minutes."]}}